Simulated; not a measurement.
{"formula": "Cu2O3", "space_group": "Fdd2", "property": "point defect", "of": {"defect": "interstitial O"}, "method": {"name": "r²SCAN supercell at one k-point, searched from several starting structures in PBEsol, corrected for its size, and set against HSE06's band edges", "program": "VASP 6.6.1, with our DFT code for the band edges and the permittivity, and pydefect 0.10.1 for the correction"}, "notes": ["Charges from +2 to −2 were calculated, in a supercell of 80 atoms whose images lie 9.6 Å apart. There, at one mean-value k-point, away from Γ, VASP relaxed 20 defect structures with PBEsol, and then, with r²SCAN, the best at each charge that the defect held. A relaxation stops, often at its first step in the second functional, once it is predicted to gain under 4 meV more in the first or 8 meV in the second, and that gain is counted. One that runs out of steps may have up to 50 meV left. The size correction (after Kumagai and Oba) uses a static permittivity of 11.3 to 17.8 by axis, from our DFT code's perturbation theory with r²SCAN. That functional gives this crystal a direct gap of only 0.42 eV, so the permittivity is a rough one, from a coarse k-mesh that avoids the points of high symmetry."], "caution": "Some of these results are doubtful; see the notes after them.", "structure": {"cell": {"a": 9.577, "b": 11.875, "c": 3.446}, "sites": [["Cu", "16b", 0.1165, 0.2031, 0], ["O", "8a", 0, 0, 0.0763], ["O", "16b", 0.018, 0.3318, 0.1223]], "relaxed_in": "r²SCAN", "starting_structure": "a calculated one from the Alexandria database"}, "values": {"host_band_gap_eV": 1.54, "stable_charges": [1, 0], "transition_levels": [{"charges": "+1/0", "above_valence_band_eV": 0.46, "below_conduction_band_eV": 1.08}], "formation_energy_with_fermi_level_at_valence_band_top_eV": {"+2": 1.41, "+1": 1.24, "0": 1.71}, "formation_energy_with_fermi_level_in_mid_gap_eV": 1.71, "growth_for_these_energies": {"chemical_potentials_from_elements_at_0_K_eV": {"O": 0.0}, "in_equilibrium_with": ["the phases into which the crystal would decompose, in its place"]}, "unpaired_electrons": {"+1": 1, "0": 0}, "capture_of_a_carrier": {"charge_before": 1, "captures": "electron", "zero_phonon_line_eV": 1.08, "relaxation_energy_eV": 0.97, "mean_phonon_energy_meV": 25, "huang_rhys_factor": 39.1, "classical_barrier_to_nonradiative_capture_eV": 0.0, "emission_peak_if_radiative_eV": null, "emission_width_at_300_K_eV": null}}, "ground_state": {"method": "r²SCAN", "program": "our DFT code", "energy_above_hull_meV_per_atom": 73, "magnetic_order": "none"}, "notes_on_the_results": {"notes": ["Aligned by the mean electrostatic potential, HSE06's valence-band top lies 0.88 eV below r²SCAN's, and its conduction-band bottom 0.31 eV above r²SCAN's, whose gap is 0.36 eV with the supercell's settings. Unless it is said below, a deep level stays put while those edges move, so its depth changes by that edge's shift.", "At a charge of 0, it has 1 O at 1.33 Å. At a charge of +1, with one unpaired electron and 66% of the atoms' spin on two O, it has 1 O at 1.27 Å.", "By these energies the crystal can't form from O₂ at 1000 K and 1 bar (−1.10 eV for O), so, of the growths that its competing phases allow, the one that needs the least of that gas is taken, whether or not it is the best. These energies put the crystal 71 meV per atom above its competing phases of other formulas, so it is taken as level with them, which narrows the chemical potentials' range or fixes them.", "At a charge of +1 the defect can capture an electron from the conduction-band bottom, which frees 1.08 eV. The atoms then move, by 5.5 amu^½ Å in mass-weighted distance, and give 0.97 eV to phonons, so the emission peaks at 0.11 eV. By the forces that set off that motion, the phonons' mean energy is 25 meV, and so the Huang–Rhys factor is 39. That makes the band 0.37 eV wide at half its height in the cold, and 0.55 eV at 300 K. The two states' parabolas cross 0.00 eV up, which is the classical barrier to capture without light. Any error in HSE06's gap passes into these energies. Stiff modes rule the phonons' mean energy, so the Huang–Rhys factor is a lower bound. By these energies so much of what the capture frees goes to phonons that it would hardly give light, so its peak and width are only for information. In our tests in GaN, this method's emission peaks were 0.15 to 0.9 eV too low.", "No growth is in equilibrium with so unstable a crystal. Its own atoms' chemical potentials are on average 0.07 eV higher than those that are used, and one element's may be many times that, which would shift the formation energies, but not the levels.", "At a charge of +2, where it isn't stable, the last carriers may be the band's own, which only so small a cell holds near the defect. The level (+1/0) lies inside r²SCAN's own valence band, and would leave the gap if it moved with that edge to HSE06's. Each charge's spin was chosen at a k-point that splits degenerate levels, and in PBEsol unless another came close there, so a higher one may be the true one. Only its likeliest places were calculated, so a lower one may have been missed. Only the nearest neighbours are listed, so longer bonds may be left out.", "The remaining notes are on the crystal's structure and ground state.", "In r²SCAN, a gap as narrow as this crystal's is often half the real one, or less."], "on_the_method": {"known_error": "This sort of defect wasn't checked systematically, but donors' levels deeper than 0.1 eV were 0.4 eV from measured ones on average, and anion vacancies' 0.6 eV; formation energies were 0.5 eV off for Schottky and Frenkel pairs, nearly all in halides, and a like calculation of neutral oxygen vacancies was 0.8 eV off."}}, "run_times": {"this_property": ["Our DFT code, r²SCAN single point (10 atoms, 160 k-points): 12 s on 4 vCPUs (Intel Xeon).", "Our DFT code, HSE06 single point with band energies (10 atoms, 192 k-points, bands at 3 k-points): 3.2 min on 16 vCPUs (Intel Xeon).", "Our DFT code, r²SCAN single point with band energies (10 atoms, 192 k-points, bands at 4 k-points): 13 s on 4 vCPUs (Intel Xeon).", "Our DFT code, r²SCAN DFPT permittivity and Born charges with their ground state (10 atoms, 81 k-points): 12 min on 4 vCPUs (Intel Xeon).", "Our DFT code, r²SCAN DFPT Γ-point phonons with their ground state (10 atoms, 81 k-points): 15 min on 16 vCPUs (AMD EPYC).", "pydefect, finite-size charge corrections, 17 runs: 1 to 5 s each on 4 vCPUs, summing to 39 s.", "Its runs, timed or not, include those on the perfect crystal, and any on an element, but not those behind its hull of competing phases."]}}